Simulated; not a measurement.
{"formula": "Fe2MnSn", "space_group": "I4mm", "property": "Bader charges", "method": {"name": "r²SCAN, with Bader's analysis of the density", "program": "our DFT code", "known_error": "In our tests on over 100 crystals, our DFT code's and VASP's mean charges of an element differed by 0.01 e in the median, and by about 0.3 e at most, in perchlorates, where our DFT code's match a calculation with all the electrons."}, "notes": ["A Bader charge is not an oxidation state: in a salt it's usually smaller, and in an alloy it also counts how the atoms share the space.", "Our own script averages the atoms' charges, and gives any maximum of the density on a bond between two like atoms of a non-metal or metalloid to those atoms.", "Electrons between the atoms, as in an electride, count as an atom's unless the density has a maximum there.", "The values leave out spin–orbit coupling.", "The remaining notes are on the crystal's structure and ground state.", "r²SCAN puts the magnetic metals Cr, Fe and Co too low in energy beside many of their compounds, so one that has been made can seem unstable, most of all where that element is among its competing phases. r²SCAN puts grey tin, the reference for Sn, about 0.1 eV per atom too far below white tin, the metal (against the real difference in Mehl et al., arXiv:2010.07168). So a metal's formation energy can be about 0.1 eV too high for each Sn atom, as our fit to measured intermetallics also finds, with a wide scatter. That changes its energy above the hull only where elemental Sn is a competing phase.", "r²SCAN can give a metal moments that are too large, or that the real one lacks, and can choose the wrong order."], "structure": {"cell": {"a": 3.893, "c": 7.733}, "sites": [["Fe", "4b", 0, 0.5, 0], ["Mn", "2a", 0, 0, 0.2447], ["Sn", "2a", 0, 0, 0.7509]], "relaxed_in": "r²SCAN", "starting_structure": "a calculated one from the Alexandria database"}, "values": {"mean_charges_e": {"Fe": -0.02, "Mn": 0.38, "Sn": -0.34}, "mean_basin_volumes_Å3": {"Fe": 13.4, "Mn": 12.5, "Sn": 19.2}}, "ground_state": {"method": "r²SCAN", "program": "our DFT code", "energy_above_hull_meV_per_atom": 132, "magnetic_order": "antiferromagnetic"}, "notes_on_the_results": {"notes": ["The remaining notes are on the crystal's structure and ground state.", "The crystal's structure is within 0.1 Å of space group I4/mmm.", "The crystal's relaxation began in space group Fm-3m with 4 atoms in the primitive cell, and didn't keep that symmetry."]}, "run_times": {"this_property": ["Our DFT code, r²SCAN single point with Bader charges (8 atoms, 810 k-points, spin-polarised): 65 s on 4 vCPUs (AMD EPYC)."]}}